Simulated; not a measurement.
{"formula": "CaAu4Sb", "space_group": "F-43m", "property": "Mössbauer parameters", "of": {"nucleus": "197Au"}, "method": {"name": "r²SCAN", "program": "dft", "known_error": "Those of linear gold(I) were 11 to 38% too small, and those of square-planar gold(III) up to 1.9 mm/s off, most of all where the measured one is near zero."}, "notes": ["Spin–orbit coupling is left out, which can move the gradients at and beside Au and Sb. In our tests it moved some heavy elements' by next to nothing, and Bi's in Bi₂Se₃ by over half."], "values": {"sites": {"Au": {"isomer_shift_mm_per_s": null, "quadrupole_splitting_mm_per_s": -2.8, "Vzz_1e21_V_per_m2": -26.4, "asymmetry": 0, "Vzz_axis": "along ⟨111⟩"}}}, "structure": {"cell": {"a": 7.943}, "sites": [["Ca", "4a", 0, 0, 0], ["Au", "16e", 0.6253, 0.6253, 0.6253], ["Sb", "4c", 0.25, 0.25, 0.25]], "relaxed_in": "r²SCAN", "starting_structure": "a calculated one from the Alexandria database"}, "ground_state": {"method": "r²SCAN", "program": "dft", "energy_above_hull_meV_per_atom": 64, "magnetic_order": "none"}, "notes_on_the_results": {"notes": ["The parameters are for atoms at rest. Velocities are for the γ ray of 77.3 keV. The splitting has the sign of eQVzz, for the ground level's tabulated quadrupole moment Q of +547 mb (Stone, IAEA, INDC(NDS)-0833, 2021).", "At Au the isomer shift comes out as +0.98 mm/s.", "By Löwdin's projections in the DFT code, Au's d orbitals hold 9.73 electrons, and dxy + dx²−y² − (dxz + dyz)/2 − dz² is +0.02, with z along the axis of Vzz. These counts move charge from anions to cations, so they compare only between sites with like neighbours, and to about 0.03 electron. A positive imbalance makes Vzz more positive, but uneven p orbitals, which aren't counted, often outweigh it.", "The isomer shift is against a source in Pt, from the density at the nucleus by a straight line that is fitted to the measured shifts of 12 sites. It misses those by nearly a fifth of their range, so the shift isn't given as a value."]}, "run_times": {"this_property": ["r²SCAN single point with electric field gradients (6 atoms, 15×15×15 k-mesh): 43 s on 4 vCPUs (Intel Xeon).", "r²SCAN single point with electric field gradients on a coarser k-mesh as a check (6 atoms, 12×12×12 k-mesh): 21 s on 4 vCPUs (Intel Xeon).", "r²SCAN single point (6 atoms, 9×9×9 k-mesh): 10 s on 4 vCPUs (AMD EPYC).", "Together these used 4.9 vCPU-minutes."]}}